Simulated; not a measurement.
{"formula": "As2O3", "space_group": "P2_1/c", "property": "infrared spectrum", "method": {"name": "r²SCAN+rVV10, from the harmonic vibrations at Γ and the Born charges, with the response to a field in r²SCAN", "program": "dft", "known_error": "In our tests of r²SCAN on 200 measured infrared and Raman lines of 41 crystals, half of the frequencies were within 1.6% and nine in ten within 7%, soft ones worst, but no intensity was compared with a measurement."}, "notes": ["By symmetry, the optical modes are 15Ag + 15Bg, seen in Raman spectra alone; and 14Au + 13Bu, seen in infrared spectra alone.", "Only a few kinds of bond are examined in naming a mode's motion, so it may also stretch others.", "The lines are at their harmonic, transverse frequencies. Stability away from Γ wasn't calculated. Intensities are areas, averaged over directions and for a mole of the formula as it's written. A relative one has the largest as 100, and is null where symmetry forbids the line. Brackets give the direction of the field that is absorbed. Only the main shares of the kinetic energy are given.", "The remaining notes are on the crystal's structure and ground state.", "A real form can lie above another if it is made at high pressure or temperature. DFT can also misrank two forms, as r²SCAN puts rutile above anatase, and hcp Co above bcc.", "The gap in r²SCAN+rVV10 is typically 20 to 30% too narrow, by our tests."], "caution": "Some of these results are doubtful; see the notes after them.", "structure": {"cell": {"a": 8.027, "b": 4.553, "c": 10.67, "beta": 124.91}, "sites": [["As", "4e", 0.0542, 0.2282, 0.3755], ["As", "4e", 0.4208, 0.673, 0.3057], ["O", "4e", 0.0958, 0.611, 0.8145], ["O", "4e", 0.1675, 0.6377, 0.1314], ["O", "4e", 0.4606, 0.0525, 0.2865]], "relaxed_in": "r²SCAN+rVV10", "starting_structure": "a measured one from the Crystallography Open Database"}, "values": {"infrared_active_lines": 27, "strongest_line_cm-1": 634, "its_intensity_km_per_mol": 761, "total_intensity_km_per_mol": 3878, "highest_polar_longitudinal_frequency_cm-1": 838, "lines": [{"frequency_cm-1": 24, "symmetry": "Au (∥ b)", "relative_intensity": 0, "raman_active": false, "kinetic_energy": "O 53%, As 47%"}, {"frequency_cm-1": 30, "symmetry": "Ag", "relative_intensity": null, "raman_active": true, "kinetic_energy": "As 63%, O 37%"}, {"frequency_cm-1": 39, "symmetry": "Bg", "relative_intensity": null, "raman_active": true, "kinetic_energy": "As 76%, O 24%"}, {"frequency_cm-1": 41, "symmetry": "Ag", "relative_intensity": null, "raman_active": true, "kinetic_energy": "As 68%, O 32%"}, {"frequency_cm-1": 57, "symmetry": "Bu (⊥ b)", "relative_intensity": 0, "raman_active": false, "kinetic_energy": "As 75%, O 25%"}, {"frequency_cm-1": 65, "symmetry": "Bg", "relative_intensity": null, "raman_active": true, "kinetic_energy": "As 76%, O 24%"}, {"frequency_cm-1": 69, "symmetry": "Ag", "relative_intensity": null, "raman_active": true, "kinetic_energy": "As 57%, O 43%"}, {"frequency_cm-1": 70, "symmetry": "Au (∥ b)", "relative_intensity": 0, "raman_active": false, "kinetic_energy": "As 55%, O 45%"}, {"frequency_cm-1": 73, "symmetry": "Bg", "relative_intensity": null, "raman_active": true, "kinetic_energy": "As 72%, O 28%"}, {"frequency_cm-1": 113, "symmetry": "Bu (⊥ b)", "relative_intensity": 3, "raman_active": false, "kinetic_energy": "O 66%, As 34%"}, {"frequency_cm-1": 123, "symmetry": "Bg", "relative_intensity": null, "raman_active": true, "kinetic_energy": "O 63%, As 37%"}, {"frequency_cm-1": 132, "symmetry": "Ag", "relative_intensity": null, "raman_active": true, "kinetic_energy": "O 53%, As 47%"}, {"frequency_cm-1": 134, "symmetry": "Au (∥ b)", "relative_intensity": 0, "raman_active": false, "kinetic_energy": "As 60%, O 40%"}, {"frequency_cm-1": 195, "symmetry": "Au (∥ b)", "relative_intensity": 2, "raman_active": false, "kinetic_energy": "As 72%, O 28%"}, {"frequency_cm-1": 199, "symmetry": "Ag", "relative_intensity": null, "raman_active": true, "kinetic_energy": "As 68%, O 32%"}, {"frequency_cm-1": 207, "symmetry": "Bg", "relative_intensity": null, "raman_active": true, "kinetic_energy": "O 55%, As 45%"}, {"frequency_cm-1": 210, "symmetry": "Bu (⊥ b)", "relative_intensity": 1, "raman_active": false, "kinetic_energy": "O 50%, As 50%"}, {"frequency_cm-1": 218, "symmetry": "Ag", "relative_intensity": null, "raman_active": true, "kinetic_energy": "O 51%, As 49%"}, {"frequency_cm-1": 220, "symmetry": "Au (∥ b)", "relative_intensity": 2, "raman_active": false, "kinetic_energy": "O 65%, As 35%"}, {"frequency_cm-1": 231, "symmetry": "Au (∥ b)", "relative_intensity": 0, "raman_active": false, "kinetic_energy": "As 71%, O 29%"}, {"frequency_cm-1": 234, "symmetry": "Ag", "relative_intensity": null, "raman_active": true, "kinetic_energy": "As 64%, O 36%"}, {"frequency_cm-1": 252, "symmetry": "Bu (⊥ b)", "relative_intensity": 2, "raman_active": false, "kinetic_energy": "As 65%, O 35%"}, {"frequency_cm-1": 255, "symmetry": "Bg", "relative_intensity": null, "raman_active": true, "kinetic_energy": "As 69%, O 31%"}, {"frequency_cm-1": 275, "symmetry": "Bu (⊥ b)", "relative_intensity": 3, "raman_active": false, "kinetic_energy": "As 79%, O 21%"}, {"frequency_cm-1": 275, "symmetry": "Bg", "relative_intensity": null, "raman_active": true, "kinetic_energy": "As 81%, O 19%"}, {"frequency_cm-1": 282, "symmetry": "Au (∥ b)", "relative_intensity": 5, "raman_active": false, "kinetic_energy": "As 59%, O 41%"}, {"frequency_cm-1": 283, "symmetry": "Ag", "relative_intensity": null, "raman_active": true, "kinetic_energy": "As 60%, O 40%"}, {"frequency_cm-1": 326, "symmetry": "Bg", "relative_intensity": null, "raman_active": true, "kinetic_energy": "O 70%, As 30%"}, {"frequency_cm-1": 328, "symmetry": "Bu (⊥ b)", "relative_intensity": 2, "raman_active": false, "kinetic_energy": "O 69%, As 31%"}, {"frequency_cm-1": 328, "symmetry": "Ag", "relative_intensity": null, "raman_active": true, "kinetic_energy": "O 81%, As 19%"}, {"frequency_cm-1": 332, "symmetry": "Au (∥ b)", "relative_intensity": 9, "raman_active": false, "kinetic_energy": "O 84%, As 16%"}, {"frequency_cm-1": 346, "symmetry": "Bu (⊥ b)", "relative_intensity": 5, "raman_active": false, "kinetic_energy": "O 71%, As 29%"}, {"frequency_cm-1": 350, "symmetry": "Bg", "relative_intensity": null, "raman_active": true, "kinetic_energy": "O 69%, As 31%"}, {"frequency_cm-1": 453, "symmetry": "Ag", "relative_intensity": null, "raman_active": true, "kinetic_energy": "O 73%, As 27%"}, {"frequency_cm-1": 453, "symmetry": "Au (∥ b)", "relative_intensity": 5, "raman_active": false, "kinetic_energy": "O 70%, As 30%", "motion": "stretches As–O"}, {"frequency_cm-1": 474, "symmetry": "Au (∥ b)", "relative_intensity": 26, "raman_active": false, "kinetic_energy": "O 69%, As 31%", "motion": "stretches As–O"}, {"frequency_cm-1": 475, "symmetry": "Ag", "relative_intensity": null, "raman_active": true, "kinetic_energy": "O 68%, As 32%", "motion": "stretches As–O"}, {"frequency_cm-1": 494, "symmetry": "Bg", "relative_intensity": null, "raman_active": true, "kinetic_energy": "O 77%, As 23%", "motion": "stretches As–O"}, {"frequency_cm-1": 505, "symmetry": "Bu (⊥ b)", "relative_intensity": 53, "raman_active": false, "kinetic_energy": "O 79%, As 21%", "motion": "stretches As–O"}, {"frequency_cm-1": 517, "symmetry": "Au (∥ b)", "relative_intensity": 16, "raman_active": false, "kinetic_energy": "O 79%, As 21%", "motion": "stretches As–O"}, {"frequency_cm-1": 527, "symmetry": "Bu (⊥ b)", "relative_intensity": 23, "raman_active": false, "kinetic_energy": "O 82%, As 18%", "motion": "stretches As–O"}, {"frequency_cm-1": 528, "symmetry": "Ag", "relative_intensity": null, "raman_active": true, "kinetic_energy": "O 79%, As 21%", "motion": "stretches As–O"}, {"frequency_cm-1": 563, "symmetry": "Bg", "relative_intensity": null, "raman_active": true, "kinetic_energy": "O 86%", "motion": "stretches As–O"}, {"frequency_cm-1": 566, "symmetry": "Bu (⊥ b)", "relative_intensity": 83, "raman_active": false, "kinetic_energy": "O 82%, As 18%", "motion": "stretches As–O"}, {"frequency_cm-1": 583, "symmetry": "Bg", "relative_intensity": null, "raman_active": true, "kinetic_energy": "O 84%, As 16%", "motion": "stretches As–O"}, {"frequency_cm-1": 601, "symmetry": "Bu (⊥ b)", "relative_intensity": 86, "raman_active": false, "kinetic_energy": "O 88%", "motion": "stretches As–O"}, {"frequency_cm-1": 617, "symmetry": "Bg", "relative_intensity": null, "raman_active": true, "kinetic_energy": "O 89%", "motion": "stretches As–O"}, {"frequency_cm-1": 622, "symmetry": "Ag", "relative_intensity": null, "raman_active": true, "kinetic_energy": "O 92%", "motion": "stretches As–O"}, {"frequency_cm-1": 623, "symmetry": "Au (∥ b)", "relative_intensity": 47, "raman_active": false, "kinetic_energy": "O 92%", "motion": "stretches As–O"}, {"frequency_cm-1": 634, "symmetry": "Ag", "relative_intensity": null, "raman_active": true, "kinetic_energy": "O 92%", "motion": "stretches As–O"}, {"frequency_cm-1": 634, "symmetry": "Au (∥ b)", "relative_intensity": 100, "raman_active": false, "kinetic_energy": "O 92%", "motion": "stretches As–O"}, {"frequency_cm-1": 726, "symmetry": "Ag", "relative_intensity": null, "raman_active": true, "kinetic_energy": "O 91%", "motion": "stretches As–O"}, {"frequency_cm-1": 740, "symmetry": "Au (∥ b)", "relative_intensity": 2, "raman_active": false, "kinetic_energy": "O 89%", "motion": "stretches As–O"}, {"frequency_cm-1": 776, "symmetry": "Bu (⊥ b)", "relative_intensity": 0, "raman_active": false, "kinetic_energy": "O 91%", "motion": "stretches As–O"}, {"frequency_cm-1": 795, "symmetry": "Bg", "relative_intensity": null, "raman_active": true, "kinetic_energy": "O 91%", "motion": "stretches As–O"}, {"frequency_cm-1": 801, "symmetry": "Bu (⊥ b)", "relative_intensity": 33, "raman_active": false, "kinetic_energy": "O 92%", "motion": "stretches As–O"}, {"frequency_cm-1": 828, "symmetry": "Bg", "relative_intensity": null, "raman_active": true, "kinetic_energy": "O 90%", "motion": "stretches As–O"}]}, "ground_state": {"method": "r²SCAN+rVV10", "program": "dft", "energy_above_hull_meV_per_atom": 7, "magnetic_order": "none"}, "notes_on_the_results": {"notes": ["The second strongest line, at 601 cm⁻¹, is 86% as strong as the strongest, so a small error could make them change places.", "The Born charges, as means over directions and each element's atoms, are 2.93 for As and −1.95 for O. A line's dipole needn't follow from the mean Born charges, since their principal values run from 1.89 to 3.66 for As and from −3.83 to −0.72 for O.", "The lowest vibration at Γ, at 24 cm⁻¹, is too near zero to tell whether the crystal would distort.", "The remaining notes are on the crystal's structure and ground state.", "The crystal lies 7 meV per atom above another structure of this formula, a measured one (COD 9009693) in space group P2_1/c too but with its atoms arranged differently."]}, "run_times": {"this_property": ["r²SCAN+rVV10 finite-difference Γ-point phonons with their ground state (20 atoms, 32 k-points): 2.1 min on 16 vCPUs (AMD EPYC).", "r²SCAN DFPT permittivity and Born charges with their ground state (20 atoms, 32 k-points, further k-points of its own for the field's response): 3 s on one H100 GPU.", "Together these used 33 vCPU-minutes and 3 s of an H100."]}}